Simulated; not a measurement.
{"conductor": "Co (fcc)", "space_group": "Fm-3m (225)", "shape": "a free-standing (100) film", "atoms_in_the_bare_cut's_repeat": "Co4", "nominal_thickness_nm_at_PBEsol's_lattice": 0.69, "series": ["The (100) films of Co (fcc)", "Conductors' bare films of about 0.7 nm in thickness"], "about": "The ballistic conductance counts the channels that are open along the current, with the atoms at rest. It's the most that this perfect periodic structure could pass, with ideal contacts, and isn't a resistivity: a real line conducts far less once it's longer than a mean free path, and roughness can scatter its surface's states most.", "method": "Plane-wave PAW DFT in VASP, in PBEsol, r²SCAN and RPBE, at 450 eV, with the datasets Co, about 15 Å of vacuum and no dipole correction. The structure is PBEsol's, and in r²SCAN and RPBE it's scaled evenly to that method's own bulk volume, without being relaxed again. The self-consistent run, which gives the work function, has a Gaussian smearing of 0.06 eV, and k-points that span 60 Å or more. In its fixed potential we took the bands and their slopes at 1582 k-points in PBEsol, on a mesh that is 3 times as fine near the Fermi level. Our own script then continued each level linearly across its cell of that mesh, found the chemical potential at 300 K, and averaged the number of open channels over the electrons' energies. The bulk's values are calculated likewise, along the same direction. The nominal thickness is that of a layer that holds the conductor's atoms at the bulk's mean volume for an atom. The excess energy is at 0 K, over as much of the bulk crystal as its atoms make. 1 fΩ m² is 10⁻¹⁵ Ω m², and one quantum is 77.5 µS.", "structure_found_by": "It's a flat cut through the crystal. It keeps PBEsol's bulk lattice along its plane, in the shortest repeat. PBEsol relaxed all its atoms, both as cut and from a shaken start with no symmetry. The shaken one ended no lower, to within 4 meV, so PBEsol then relaxed the other. Longer repeats and other packings weren't searched, so it needn't be the lowest form, and a real film might reconstruct or break up. PBEsol's relaxation has 0.1 eV of smearing, and k-points that span 40 Å or more. With those it also tried a start with parallel moments and one with mixed signs. As in the bulk, it was relaxed with moments, and the lowest state was kept. The other methods start from its moments. Each method's final run also started from larger moments, whose state is taken, with no further relaxation, if it's over 3 meV lower. Another magnetic order may be lower still.", "tests": "Our sums gave free electrons' exact conductance within 1% in one, two and three dimensions, but they can miscount at a node or a small gap, usually upwards, unless the mesh there is very fine. Several metals' bulk conductances are within about 1% of those that a second code, our DFT code, gave by another method, and CoSi's and CuAl2's within 3%. A finer mesh moved most tested bulks' by at most about 1%. In seven films, of Cu, Ru, Mo, NiAl, MoP, CoSi and NbAs, a cutoff of 600 eV, 5 Å more vacuum, denser k-points or a finer mesh for the bands moved r²SCAN's conductance by at most 1.1%, its excess energy by 0.4% and its work function by 0.03 eV (0.7%). ", "lab_check": "The conductance hasn't been checked against measurements. The work functions missed our check, on 24 clean faces of ten elements, in films of 1.5 nm or more, against Derry, Kern and Worth's recommended values (as arXiv:1902.07811 quotes them). On average r²SCAN's were 0.28 eV (5.9%) off, PBEsol's 0.20 eV (4.2%) and RPBE's 0.41 eV (8.7%), mostly too low, where our mark was 5%. Their changes between faces were 38 to 43% off, against a mark of 35%, though about 89% had the right sign.", "doubts": ["Some of these results are doubtful; see the notes after them."], "results": {"PBEsol": {"ballistic_conductance_along": {"[011]": {"in_quanta_of_2e2_over_h_per_nm_of_width": 14.1, "per_area_of_the_cross_section_per_fOhm_m2": 1.57, "the_bulk's_per_fOhm_m2": 1.66, "over_the_bulk's": 0.947, "quanta_with_the_chemical_potential_shifted_by_eV": {"-0.2": 14.4, "-0.1": 13.5, "+0.1": 14.3, "+0.2": 14.9}, "percent_in_the_up_spin": 36, "conductivity_over_the_bulk's_if_all_states_had_one_lifetime": 0.944}, "[001]": {"in_quanta_of_2e2_over_h_per_nm_of_width": 14.2, "per_area_of_the_cross_section_per_fOhm_m2": 1.58, "the_bulk's_per_fOhm_m2": 1.74, "over_the_bulk's": 0.909, "quanta_with_the_chemical_potential_shifted_by_eV": {"-0.2": 14.5, "-0.1": 13.7, "+0.1": 14.1, "+0.2": 14.5}, "percent_in_the_up_spin": 33, "conductivity_over_the_bulk's_if_all_states_had_one_lifetime": 0.944}}, "density_of_states_at_the_chemical_potential_per_eV_and_atom_of_the_conductor": 1.27, "the_bulk's_density_of_states": 1.17, "work_function_eV": 4.72, "excess_energy_eV_per_atom": 0.55, "excess_energy_per_nominal_surface_J_m2": 2.94, "moments_in_the_atoms'_spheres_muB": {"least": 1.58, "most": 1.79, "sum": 6.74}}, "r²SCAN": {"lengths_scaled_by": 1.0144, "ballistic_conductance_along": {"[011]": {"in_quanta_of_2e2_over_h_per_nm_of_width": 12.3, "per_area_of_the_cross_section_per_fOhm_m2": 1.36, "the_bulk's_per_fOhm_m2": 1.3, "over_the_bulk's": 1.04, "quanta_with_the_chemical_potential_shifted_by_eV": {"-0.2": 12.3, "-0.1": 12.0, "+0.1": 13.2, "+0.2": 13.2}, "percent_in_the_up_spin": 46, "conductivity_over_the_bulk's_if_all_states_had_one_lifetime": 0.989}, "[001]": {"in_quanta_of_2e2_over_h_per_nm_of_width": 11.7, "per_area_of_the_cross_section_per_fOhm_m2": 1.29, "the_bulk's_per_fOhm_m2": 1.26, "over_the_bulk's": 1.02, "quanta_with_the_chemical_potential_shifted_by_eV": {"-0.2": 12.0, "-0.1": 11.6, "+0.1": 12.4, "+0.2": 12.5}, "percent_in_the_up_spin": 45, "conductivity_over_the_bulk's_if_all_states_had_one_lifetime": 0.989}}, "density_of_states_at_the_chemical_potential_per_eV_and_atom_of_the_conductor": 0.709, "the_bulk's_density_of_states": 0.623, "work_function_eV": 4.32, "excess_energy_eV_per_atom": 0.474, "excess_energy_per_nominal_surface_J_m2": 2.46, "moments_in_the_atoms'_spheres_muB": {"least": 1.85, "most": 1.98, "sum": 7.66}}, "RPBE": {"lengths_scaled_by": 1.0254, "ballistic_conductance_along": {"[011]": {"in_quanta_of_2e2_over_h_per_nm_of_width": 13.3, "per_area_of_the_cross_section_per_fOhm_m2": 1.45, "the_bulk's_per_fOhm_m2": 1.59, "over_the_bulk's": 0.912, "quanta_with_the_chemical_potential_shifted_by_eV": {"-0.2": 12.9, "-0.1": 13.5, "+0.1": 13.7, "+0.2": 14.0}, "percent_in_the_up_spin": 39, "conductivity_over_the_bulk's_if_all_states_had_one_lifetime": 0.971}, "[001]": {"in_quanta_of_2e2_over_h_per_nm_of_width": 13.3, "per_area_of_the_cross_section_per_fOhm_m2": 1.45, "the_bulk's_per_fOhm_m2": 1.64, "over_the_bulk's": 0.883, "quanta_with_the_chemical_potential_shifted_by_eV": {"-0.2": 12.7, "-0.1": 13.4, "+0.1": 13.8, "+0.2": 13.8}, "percent_in_the_up_spin": 36, "conductivity_over_the_bulk's_if_all_states_had_one_lifetime": 0.971}}, "density_of_states_at_the_chemical_potential_per_eV_and_atom_of_the_conductor": 1.16, "the_bulk's_density_of_states": 1.24, "work_function_eV": 4.31, "excess_energy_eV_per_atom": 0.432, "excess_energy_per_nominal_surface_J_m2": 2.19, "moments_in_the_atoms'_spheres_muB": {"least": 1.69, "most": 1.86, "sum": 7.1}}}, "agreement_on_the_conductance_per_area": {"[011]": {"range_across_methods_as_percent_of_their_mean": 15, "it_is": "above the bulk's in some methods, and below it in others"}, "[001]": {"range_across_methods_as_percent_of_their_mean": 20, "it_is": "within 3% of the bulk's in at least one method"}}, "inside_the_film": {"about": "In PBEsol. The shares of the conductance along [011] weigh each state by its projections on the atoms' spheres, which favour d orbitals.", "layers": 4, "spacings_of_the_top_layers_in_the_bulk_and_here_A": [[1.731, 1.655], [1.731, 1.772], [1.731, 1.655]], "percent_of_the_conductance_by_layer_from_the_top": [["Co", 26.3], ["Co", 23.7], ["Co", 23.7], ["Co", 26.3]]}, "structure_in_PBEsol": {"repeat_A": [[2.4482, 0.0, 0.0], [0.0, 2.4482, 0.0]], "currents'_directions": {"[011]": [1.0, 0.0, 0.0], "[001]": [0.707, 0.707, 0.0]}, "atoms_A": [["Co", 1.224, 1.224, 7.559], ["Co", 0.0, 0.0, 9.214], ["Co", 1.224, 1.224, 10.986], ["Co", 0.0, 0.0, 12.641]], "their_moments_muB": [1.79, 1.59, 1.59, 1.79]}, "notes_on_the_results": {"doubts": ["A start with moments didn't settle or gave no result, so a lower magnetic state may be missed."]}, "run_times": ["PBEsol relaxation of a bulk crystal, in VASP, 2 runs (1 atoms): 10 to 25 s each on 16 vCPUs (AMD EPYC).", "PBEsol bands of a bulk crystal, in VASP (1 atoms): 62 s on 16 vCPUs (AMD EPYC).", "r²SCAN relaxation of a bulk crystal, in VASP, 2 runs (1 atoms): 33 to 88 s each on 16 vCPUs (AMD EPYC, Intel Xeon).", "r²SCAN bands of a bulk crystal, in VASP (1 atoms): 615 s on 16 vCPUs (Intel Xeon).", "RPBE relaxation of a bulk crystal, in VASP, 2 runs (1 atoms): 8 to 26 s each on 16 vCPUs (AMD EPYC, Intel Xeon).", "RPBE bands of a bulk crystal, in VASP (1 atoms): 93 s on 16 vCPUs (AMD EPYC).", "PBEsol relaxation of a film, in VASP, 3 runs (4 atoms): 43 to 213 s each on 16 vCPUs (AMD EPYC).", "PBEsol single point of a film, in VASP, 4 runs (4 atoms): 32 to 801 s each on 16 vCPUs (AMD EPYC, Intel Xeon).", "PBEsol bands of a film, in VASP (4 atoms): 905 s on 16 vCPUs (AMD EPYC).", "PBEsol single point of a bulk crystal, in VASP (1 atoms): 51 s on 16 vCPUs (AMD EPYC).", "r²SCAN bands of a film, in VASP (4 atoms): 1,789 s on 16 vCPUs (AMD EPYC).", "r²SCAN single point of a film, in VASP (4 atoms): 220 s on 16 vCPUs (AMD EPYC).", "r²SCAN single point of a bulk crystal, in VASP (1 atoms): 177 s on 16 vCPUs (AMD EPYC).", "RPBE bands of a film, in VASP (4 atoms): 547 s on 16 vCPUs (AMD EPYC).", "RPBE single point of a film, in VASP (4 atoms): 162 s on 16 vCPUs (AMD EPYC).", "RPBE single point of a bulk crystal, in VASP (1 atoms): 46 s on 16 vCPUs (AMD EPYC)."]}